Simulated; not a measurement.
{"formula": "CsCuHfSe2S", "space_group": "Cmcm", "property": "spin–orbit splittings at the band edges", "method": {"name": "r²SCAN with spin–orbit coupling", "program": "dft", "known_error": "In our tests on 11 semiconductors with no atom heavier than tellurium, r²SCAN's split-off energies were typically 5% under the measured ones (in Carrier and Wei, arXiv:cond-mat/0403409), while its gaps are usually too narrow, and its spin splittings have had only one test against measurement (Sakano et al., arXiv:1205.3005)."}, "notes": ["The bands, and so the gap, were made self-consistent with spin–orbit coupling, with no atom moved.", "The crystal has an inversion, which with time reversal keeps every level twofold, so no band's spins are split.", "The remaining notes are on the crystal's structure and ground state.", "r²SCAN+rVV10 puts Cu's and Ag's filled d levels too high, so such a compound's gap is typically 0.6 to 1.1 eV too narrow, and can close."], "structure": {"cell": {"a": 3.836, "b": 15.682, "c": 9.915}, "sites": [["Cs", "4c", 0, 0.2624, 0.25], ["Cu", "4c", 0, 0.5329, 0.25], ["Hf", "4a", 0, 0, 0], ["Se", "8f", 0, 0.3837, 0.5473], ["S", "4c", 0, 0.9501, 0.25]], "relaxed_in": "r²SCAN+rVV10", "starting_structure": "a calculated one from the Open Quantum Materials Database"}, "values": {"r²SCAN_gap_without_the_coupling_eV": 0.76, "r²SCAN_gap_with_the_coupling_eV": 0.75, "valence_top_at": "Γ", "conduction_bottom_at": "Γ", "valence_spin_splitting_meV": 0, "valence_spin_splitting_coefficient_α_eV_Å": 0, "conduction_spin_splitting_meV": 0, "conduction_spin_splitting_coefficient_α_eV_Å": 0}, "ground_state": {"method": "r²SCAN+rVV10", "program": "dft", "energy_above_hull_meV_per_atom": 0, "magnetic_order": "none"}, "notes_on_the_results": {"notes": ["Without the coupling, neither edge is a threefold level that lies clear of the other bands, so no split-off energy is given."]}, "run_times": {"this_property": ["r²SCAN single point, 2 runs (12 atoms): 18 s (48 k-points) and 29 s (144 k-points) on 4 vCPUs (Intel Xeon).", "r²SCAN single point with band energies (12 atoms, 80 k-points, bands at 99 k-points): 25 s on 16 vCPUs (Intel Xeon).", "r²SCAN single point with band energies (12 atoms, 80 k-points, bands at 8 k-points): 25 s on 4 vCPUs (Intel Xeon).", "r²SCAN+SOC single point with band energies (12 atoms, 81 k-points, with a search for the band edges over many further k-points): 22 s on 16 vCPUs (Intel Xeon).", "Together these used 17 vCPU-minutes."]}}